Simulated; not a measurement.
{"material": "Fd-3m HfW₂(110) on Pm-3m TiTc(110)", "family": "joints between two conductors", "design": {"substrate": "TiTc", "film": "HfW2", "fit": 1}, "method": "One abrupt interface between two stoichiometric slabs in vacuum, at 0 K, with the film strained to the substrate. Indices are on the axes of each space group's standard setting. Each crystal was relaxed beforehand in r²SCAN+rVV10 in VASP. The learned potential PET-MAD ranked its faces and endings, and with D3 chose the arrangement, and but for magnetic metals and some other magnets set the film's thinning and inner displacements and each slab's far face, which DFT holds as they are. r²SCAN+rVV10 in our DFT code (PAW, 480 eV, dipole correction) relaxed up to 6 Å on each side of the interface, and the same atoms of each slab alone, for up to three pairs of endings. The values are those of the pair with the highest work of separation less the cost of its two cuts, which is the potential's less what the bare slabs gain in DFT.", "check_against_measurements": {"summary": "The works were compared with published values for 30 pairs. The 6 pairs of solid elements, whose values rest on estimated surface energies, were 0.27 J/m² off (root mean square), but the 24 of a metal on a carbide, nitride or boride, mostly measured as liquid drops and then raised by 28% (the median by which the solid metals' calculated surface energies exceed their liquids' measured surface tensions), were 1.3 J/m² too high on average, and their differences hardly beat predicting none (1.15 against 1.26 J/m²). The work functions of 41 faces, nearly all of elements, were 0.31 eV off, and 0.11 eV too low on average. Works between other compounds, and the distance, are unchecked. About a fifth of the library was added after this comparison: most of its magnets, ordered alloys and semimetals, every crystal of over 24 atoms, and those with Pr, Nd or a noble gas.", "properties": {"work of separation": {"bar": "missed, with an error in a change of 1.18 J/m², against a bar of 0.45 and 1.44 for predicting no change", "least_change_taken_as_resolved": "1.45 J/m²"}, "contact potential": {"bar": "missed, with an error in a change of 0.41 eV, against a bar of 0.30 and 0.82 for predicting no change", "least_change_taken_as_resolved": "0.45 eV"}}}, "warnings": ["Nothing tests how far the two crystals would react in time, or whether this interface could be grown. Other faces, endings or oxygen contents can give very different values."], "substrate": {"formula": "TiTc", "space_group": "Pm-3m", "lattice_lengths_A": [3.088, 3.088, 3.088], "face": "(110)", "cells_in_the_ending": 1, "outer_planes_before_relaxing": "TiTc, TiTc at 2.2 Å", "on_the_relaxed_bare_face": "each element's outermost atom lies at a depth of 0.0 Å for Tc and 0.1 Å for Ti", "bare_work_function_eV": 4.63}, "film": {"formula": "HfW2", "space_group": "Fd-3m", "lattice_lengths_A": [7.558, 7.558, 7.558], "face": "(110)", "cells_in_the_ending": 1, "outer_planes_before_relaxing": "Hf₂W₂, W₂ at 1.3 Å, Hf₂W₂ at 2.7 Å", "on_the_relaxed_bare_face": "each element's outermost atom lies at a depth of 0.0 Å for W and 0.1 Å for Hf", "note": "The lattice lengths are the unstrained crystal's, and the bare levels the strained film's.", "bare_work_function_eV": 4.21}, "fit": "1 cell of HfW₂(110) on 3 of TiTc(110), with [1-10] along [1-11], in 40.5 Å² and 66 atoms; the film is strained by +0.1% and +0.1% in the plane and +0.1% along its normal", "values": {"work_of_separation_J_per_m2": 5.1, "shortest_distance_across_A": 2.57, "contact_potential_eV": -0.42}, "standard_errors": {"work_of_separation_J_per_m2": 0.06, "contact_potential_eV": 0.25, "shortest_distance_across_A": 0.12}, "definitions": {"work_of_separation_J_per_m2": "The energy to part the interface into two relaxed slabs, with the film still strained.", "shortest_distance_across_A": "The shortest distance between an atom of the substrate and one of the film.", "contact_potential_eV": "The film's work function less the substrate's, on the bare faces that join.", "standard_errors": "Rough allowances for tied endings, a field in a slab, charge in r²SCAN's bands or a semimetal's gap on the k-mesh. They aren't statistical, and leave out the method's own error."}, "search": ["the learned potential PET-MAD, with D3's dispersion, relaxed 30 placings of 3 pairs of endings, and has a work of separation of 5.61 J/m² for this one", "TiTc ends, before relaxing and in one cell of its face, in TiTc, TiTc at 2.2 Å", "HfW₂ ends, before relaxing and in one cell of its face, in Hf₂W₂, W₂ at 1.3 Å, Hf₂W₂ at 2.7 Å"], "other_endings": ["in the same DFT with HfW₂ ending in W₂, Hf₂W₂ at 1.3 Å, W₂ at 2.7 Å, which ranks 0.13 J/m² behind: contact potential −0.92 eV and work of separation 4.99 J/m², with a bare work function of 3.71 eV for HfW₂ and W–Tc nearest across (its joined cell's furthest atom, of W, moved 0.54 Å)", "in the same DFT with HfW₂ ending in W, Hf₂W₂ at 1.3 Å, W₂ at 2.7 Å (the cut goes through a plane of W₂, and leaves it partly filled, with W), which ranks 0.21 J/m² behind: contact potential −0.47 eV and work of separation 4.90 J/m², with a bare work function of 4.16 eV for HfW₂ and W–Tc nearest across (its joined cell's furthest atom, of W, moved 0.49 Å)", "another pair of endings ties with the first, in this ranking or in the potential's alone, so its values could have come first"], "bonding": "shortest distance across 2.57 Å (W–Tc, the film's atom first); contacts within 1.17 times their covalent radii and 0.7 Å of both atoms' shortest: W–Tc 9.9 per nm² at 2.57–3.08 Å, W–Ti 14.8 per nm² at 2.72–3.42 Å, Hf–Tc 9.9 per nm² at 2.73–2.76 Å, Hf–Ti 9.9 per nm² at 3.02–3.39 Å", "structure": {"cell_A": [[3.088, 4.367, 0.0], [-6.176, 4.367, 0.0], [0.0, 0.0, 38.4]], "symbols": "Ti Tc Ti Tc Ti Tc Ti Tc Ti Tc Ti Tc Ti Tc Ti Tc Ti Tc Ti Tc Ti Tc Ti Tc Ti Tc Ti Tc Ti Tc Ti Tc Ti Tc Ti Tc W W Hf Hf W W W W Hf Hf W W W W Hf Hf W W W W Hf Hf W W W W Hf Hf W W", "substrate_atoms": 36, "positions_from_the_learned_potential_A": [[-3.09, 6.55, 6.88], [-1.54, 4.37, 6.82], [-3.08, 4.37, 8.97], [-1.54, 6.55, 8.95], [-3.09, 6.55, 11.13], [-1.54, 4.37, 11.13], [-3.09, 4.37, 13.29], [-1.55, 6.55, 13.3], [-3.09, 6.58, 15.44], [-1.54, 4.35, 15.47], [-3.1, 4.37, 17.43], [-1.56, 6.56, 17.64], [0.0, 2.18, 6.88], [-4.63, 4.37, 6.82], [-6.17, 4.37, 8.97], [-4.63, 6.55, 8.95], [-0.0, 2.18, 11.13], [-4.63, 4.37, 11.13], [-0.0, 0.01, 13.3], [1.54, 2.19, 13.3], [-0.01, 2.19, 15.48], [-4.65, 4.39, 15.47], [-3.04, 8.7, 17.68], [1.52, 2.23, 17.66], [0.0, 6.55, 6.88], [1.55, 4.37, 6.82], [0.0, 4.37, 8.97], [-1.54, 2.18, 8.95], [-0.0, 6.55, 11.13], [1.54, 4.37, 11.13], [-0.0, 4.36, 13.3], [-1.55, 2.18, 13.3], [-0.01, 6.53, 15.44], [1.54, 4.37, 15.49], [-0.08, 4.41, 17.68], [-1.55, 2.14, 17.66], [-5.29, 4.28, 31.58], [-0.92, 4.47, 31.57], [-3.09, 2.73, 30.37], [-3.11, 6.02, 30.38], [1.53, 4.38, 30.52], [-0.01, 2.19, 30.52], [-0.8, 4.38, 29.11], [-5.41, 4.37, 29.11], [1.52, 2.74, 27.8], [-1.56, 1.64, 27.8], [-3.1, 4.37, 27.73], [-1.56, 6.56, 27.73], [-5.42, 4.37, 26.42], [-0.79, 4.37, 26.42], [-3.1, 2.74, 25.08], [-3.11, 6.01, 25.08], [1.53, 4.37, 25.08], [-0.02, 2.19, 25.08], [-0.79, 4.37, 23.75], [-5.42, 4.37, 23.75], [1.52, 2.73, 22.42], [-1.54, 1.65, 22.43], [-3.1, 4.37, 22.39], [-1.56, 6.56, 22.41], [-5.39, 4.36, 21.02], [-0.81, 4.39, 21.02], [-3.08, 2.64, 19.87], [-3.12, 6.11, 19.87], [1.53, 4.37, 19.9], [-0.01, 2.19, 19.76]], "relaxed_positions_A": [[-3.09, 6.55, 6.88], [-1.54, 4.37, 6.82], [-3.08, 4.37, 8.97], [-1.54, 6.55, 8.95], [-3.09, 6.55, 11.13], [-1.54, 4.37, 11.13], [-3.09, 4.37, 13.28], [-1.55, 6.55, 13.3], [-3.1, 6.59, 15.45], [-1.54, 4.35, 15.48], [-3.1, 4.37, 17.41], [-1.55, 6.55, 17.66], [0.0, 2.18, 6.88], [-4.63, 4.37, 6.82], [-6.17, 4.37, 8.97], [-4.63, 6.55, 8.95], [-0.0, 2.18, 11.13], [-4.63, 4.37, 11.13], [-0.01, 0.01, 13.3], [1.54, 2.19, 13.31], [-0.01, 2.18, 15.5], [-4.65, 4.38, 15.48], [-3.02, 8.68, 17.71], [1.53, 2.22, 17.69], [0.0, 6.55, 6.88], [1.55, 4.37, 6.82], [0.0, 4.37, 8.97], [-1.54, 2.18, 8.95], [-0.0, 6.55, 11.13], [1.54, 4.37, 11.13], [0.0, 4.35, 13.3], [-1.54, 2.18, 13.3], [-0.0, 6.52, 15.44], [1.54, 4.37, 15.51], [-0.09, 4.43, 17.71], [-1.55, 2.15, 17.69], [-5.28, 4.28, 31.61], [-0.91, 4.46, 31.6], [-3.08, 2.73, 30.4], [-3.11, 6.02, 30.41], [1.53, 4.37, 30.55], [-0.0, 2.18, 30.55], [-0.79, 4.38, 29.14], [-5.4, 4.36, 29.14], [1.53, 2.74, 27.83], [-1.55, 1.64, 27.83], [-3.1, 4.37, 27.77], [-1.55, 6.56, 27.77], [-5.41, 4.37, 26.45], [-0.78, 4.37, 26.45], [-3.1, 2.73, 25.12], [-3.1, 6.01, 25.12], [1.53, 4.37, 25.11], [-0.01, 2.19, 25.11], [-0.78, 4.37, 23.77], [-5.42, 4.37, 23.77], [1.53, 2.74, 22.45], [-1.54, 1.63, 22.45], [-3.1, 4.37, 22.43], [-1.55, 6.55, 22.44], [-5.4, 4.36, 21.05], [-0.79, 4.38, 21.05], [-3.08, 2.65, 19.89], [-3.12, 6.09, 19.89], [1.54, 4.37, 19.89], [-0.01, 2.19, 19.74]], "largest_force_eV_per_A": 0.032}, "run_times": ["structure search with the learned potential PET-MAD and D3 (66 atoms): 173 s on 16 vCPUs (AMD EPYC).", "r²SCAN+rVV10 relaxation of a slab in our DFT code, 7 runs (30 to 66 atoms): 38 to 261 s each on 16 vCPUs (AMD EPYC, Intel Xeon).", "r²SCAN+rVV10 single point of a slab in our DFT code, 7 runs (30 to 66 atoms): 27 to 351 s each on 16 vCPUs (AMD EPYC, Intel Xeon)."]}